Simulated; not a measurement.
{"formula": "RbZnF3", "space_group": "P6_3/mmc", "property": "dielectric response", "method": {"name": "r²SCAN perturbation theory, at 0 K", "program": "dft", "known_error": "In our tests against measurements, in r²SCAN, electronic permittivities of main-group and closed-shell compounds were typically 4% too high (65 crystals), and static ones under 20 were 4% off (85, mostly measured at room temperature)."}, "notes": ["The indices and the reflectance, at normal incidence, hold well below the gap and above the vibrations, and the polarisability is by Clausius and Mossotti's relation. A single permittivity is a mean over directions, and the single index and the reflectance follow from the mean electronic permittivity. The principal indices are listed lowest first, and the birefringence is their spread.", "Tensors have x along a and y in the plane of a and b, and a Born tensor is that of the atom at its site's listed position, with a row for each direction of the field. An element's sites are numbered in the structure's order.", "The listed frequencies are harmonic, at Γ and transverse, with each degenerate set given once. Stability away from Γ wasn't calculated.", "The remaining notes are on the crystal's structure and ground state.", "The gap of a halide in r²SCAN is typically 25 to 35% too narrow, by our tests."], "structure": {"cell": {"a": 5.889, "c": 14.405}, "sites": [["Rb", "2b", 0, 0, 0.25], ["Rb", "4f", "1/3", "2/3", 0.0957], ["Zn", "2a", 0, 0, 0], ["Zn", "4f", "1/3", "2/3", 0.6536], ["F", "6h", 0.5167, 0.0334, 0.25], ["F", "12k", 0.1656, 0.3312, 0.5799]], "relaxed_in": "r²SCAN", "starting_structure": "a measured one from the Crystallography Open Database"}, "values": {"static_permittivity": 7.21, "electronic_permittivity": 2.32, "ionic_permittivity": 4.89, "refractive_index": 1.52, "principal_refractive_indices": [1.521, 1.521, 1.527], "birefringence": 0.006, "reflectance_below_the_gap": 0.043, "electronic_polarisability_Å3_per_formula_unit": 5.26, "static_permittivity_tensor": [[6.97, 0, 0], [0, 6.97, 0], [0, 0, 7.69]], "electronic_permittivity_tensor": [[2.31, 0, 0], [0, 2.31, 0], [0, 0, 2.33]], "born_charges_e": [{"site": "Rb1", "mean": 1.24, "tensor": [[1.26, 0, 0], [0, 1.26, 0], [0, 0, 1.21]]}, {"site": "Rb2", "mean": 1.25, "tensor": [[1.26, 0, 0], [0, 1.26, 0], [0, 0, 1.23]]}, {"site": "Zn1", "mean": 2.38, "tensor": [[2.4, 0, 0], [0, 2.4, 0], [0, 0, 2.33]]}, {"site": "Zn2", "mean": 2.23, "tensor": [[2.15, 0, 0], [0, 2.15, 0], [0, 0, 2.37]]}, {"site": "F1", "mean": -1.15, "tensor": [[-0.94, 0, 0], [0, -1.22, 0], [0, 0, -1.28]]}, {"site": "F2", "mean": -1.19, "tensor": [[-0.93, 0, 0], [0, -1.49, -0.36], [0, -0.37, -1.15]]}], "infrared_active_frequencies_cm-1": [86, 93, 104, 116, 146, 183, 189, 203, 206, 249, 306, 330, 388, 457], "permittivity_that_each_adds": [0.12, 0.03, 0.36, 0.84, 0.07, 0.11, 0.5, 1.44, 0.54, 0.19, 0.06, 0.24, 0.36, 0.03], "other_optical_frequencies_cm-1": [51, 56, 80, 81, 87, 89, 96, 99, 108, 110, 112, 117, 125, 127, 128, 135, 135, 151, 165, 166, 168, 172, 186, 209, 213, 214, 225, 236, 236, 241, 242, 243, 258, 270, 283, 335, 342, 390, 397, 418, 418, 484, 506, 510], "highest_polar_longitudinal_frequency_cm-1": 478}, "measured": ["Measured on RbZnF3 (Pm-3m): refractive index 1.508 (powder, at 589 nm, grain immersion)."], "ground_state": {"method": "r²SCAN", "program": "dft", "energy_above_hull_meV_per_atom": 0, "magnetic_order": "none"}, "notes_on_the_results": {"notes": ["Of the 4.89 that the ions add to the mean permittivity, 1.44 comes from the vibration at 203 cm⁻¹ (kinetic energy 53% Zn and 46% F), 0.84 from that at 116 cm⁻¹ (60% Rb, 23% Zn and 17% F) and 0.54 from that at 206 cm⁻¹ (70% Zn and 28% F). The lowest vibration that adds 0.1 or more is at 86 cm⁻¹ (89% Rb), and adds 0.12. The polar vibrations' mean frequency, weighted by what each adds and taken over inverse squares, is 160 cm⁻¹.", "The lowest optical vibration's kinetic energy is 40% Rb, 34% Zn and 26% F, and the highest one's 96% F.", "The structure's symmetry forbids piezoelectricity."]}, "run_times": {"this_property": ["r²SCAN DFPT Γ-point phonons, permittivity and Born charges with their ground state (30 atoms, 32 k-points, further k-points of its own for the field's response): 61 s on 16 vCPUs (AMD EPYC)."]}}